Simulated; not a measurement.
{"formula": "BaSr3Ga2", "space_group": "Pmc2_1", "property": "electric field gradients and quadrupole couplings", "method": {"name": "r²SCAN", "program": "dft", "known_error": "In our tests on 74 crystals, none a known magnet or with a U, 83 quadrupole couplings lay typically 10% from the measured ones, but small ones can be far off, and in four salts with nearly degenerate d orbitals Fe's Mössbauer splittings were mostly 1.6 to 3 times too large."}, "notes": ["The gradients are for atoms at rest. Vzz is the tensor's principal value of largest size. A coupling is the size of eQVzz/h, for the isotope's tabulated quadrupole moment Q (Stone, IAEA, INDC(NDS)-0833, 2021). A site's number counts its element's sites in the structure's order.", "The gradients are those of the magnetic state, whose order, uneven filling of the orbitals or slight distortion can give a site a gradient or an asymmetry that the structure's symmetry forbids. Where it makes a site's atoms differ, the largest is given. An NQR line leaves out the hyperfine field of that order, which would split it."], "caution": "Some of these results are doubtful; see the notes after them.", "values": {"sites": {"Ba": {"Vzz_1e21_V_per_m2": 9.93, "asymmetry": 0.52, "isotope": "137Ba", "quadrupole_coupling_size_MHz": 56.6, "highest_NQR_line_MHz": 29.6}, "Sr1": {"Vzz_1e21_V_per_m2": -4.31, "asymmetry": 0.35, "isotope": "87Sr", "quadrupole_coupling_size_MHz": 31.8, "highest_NQR_line_MHz": 5.24}, "Sr2": {"Vzz_1e21_V_per_m2": -3.68, "asymmetry": 0.41, "isotope": "87Sr", "quadrupole_coupling_size_MHz": 27.2, "highest_NQR_line_MHz": 4.47}, "Sr3": {"Vzz_1e21_V_per_m2": 6.64, "asymmetry": 0.4, "isotope": "87Sr", "quadrupole_coupling_size_MHz": 49.0, "highest_NQR_line_MHz": 8.06}, "Ga1": {"Vzz_1e21_V_per_m2": 7.25, "asymmetry": 0.4, "Vzz_axis": "along a", "isotope": "69Ga", "quadrupole_coupling_size_MHz": 30.0, "highest_NQR_line_MHz": 15.4}, "Ga2": {"Vzz_1e21_V_per_m2": 7.47, "asymmetry": 0.43, "Vzz_axis": "along a", "isotope": "69Ga", "quadrupole_coupling_size_MHz": 30.9, "highest_NQR_line_MHz": 15.9}}}, "structure": {"cell": {"a": 4.408, "b": 11.269, "c": 9.464}, "sites": [["Ba", "2a", 0, 0.0723, 0], ["Sr", "2a", 0, 0.3045, 0.3306], ["Sr", "2b", 0.5, 0.204, 0.6616], ["Sr", "2b", 0.5, 0.4349, 0.9963], ["Ga", "2a", 0, 0.4127, 0.7082], ["Ga", "2b", 0.5, 0.0933, 0.2903]], "relaxed_in": "r²SCAN", "starting_structure": "a calculated one from the Alexandria database"}, "ground_state": {"method": "r²SCAN", "program": "dft", "energy_above_hull_meV_per_atom": 61, "magnetic_order": "antiferromagnetic"}, "notes_on_the_results": {"notes": ["By Löwdin's projections, Ga1's p orbital along the axis of Vzz holds 0.70 electrons, and the two across it 0.93 each on average; Ga2's p orbital along the axis of Vzz holds 0.64 electrons, and the two across it 0.91 each on average. These counts move charge from anions to cations, so they compare only between sites with like neighbours, and to about 0.03 electron. In our tests such counts followed large changes of a gradient, but not always those of about 10%.", "At Ba, Sr1, Sr2 and Sr3, a coarser mesh of k-points may change the gradient by up to a quarter, or by 0.04 × 10²¹ V/m² where it is small.", "The remaining notes are on the crystal's structure and ground state.", "Only some starts reach its moments, and DFT often gives such a metal moments that the real one lacks, so this one's may not be real."]}, "run_times": {"this_property": ["r²SCAN single point with electric field gradients, 2 runs (24 atoms, spin-polarised): 3.6 min (96 k-points) and 6.1 min (200 k-points) on 16 vCPUs (AMD EPYC).", "r²SCAN single point (24 atoms, 96 k-points, spin-polarised): 3.8 min on 16 vCPUs (AMD EPYC).", "Together these used 3.6 vCPU-hours."]}}